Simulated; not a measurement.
{"formula": "Ba2MnMoO6", "space_group": "Fm-3m", "property": "orbital make-up of the electronic states", "method": {"name": "r²SCAN+U (U = 1.7 eV on Mn and 2.7 eV on Mo), with Löwdin's projections of the states", "program": "our DFT code", "known_error": "In our tests on eleven compounds of Cr to Ni, VASP's U, which acts on other orbitals than our DFT code's, gave the d states 1 to 9 points more of the valence edge, in one made the lowest empty state another band's, and moved the d states' centre up by up to 0.4 eV and the anion's p down by up to 0.6 in the five where those were compared, while another choice of orbitals often changes a share by 10 to 60% of itself."}, "notes": ["Our DFT code projects the states on free atoms' orbitals, made orthogonal by Löwdin's method, and our own script averages over energy, so counts and shares are approximate.", "A shell's centre is the mean energy of the middle 80% of its filled states, over all its element's atoms, and its marks are the means around their 10% and 90% points. Its count includes its share of the bonds, so a formally empty shell has one too.", "What a shell has below the lowest energy that is counted, as in the 2s bands of N, O and F, is left out, so its count can be short.", "Energies are from the valence-band top, and states are counted down to −12 eV, or −17 for Ba 5p. A shell may have gaps between its marks, so its centre is a mean and needn't be a level. Weight in a distant band can pull a mark far out, and the centre too.", "The U lowers the filled states of the shell that it acts on and raises the empty ones, so these figures depend on its size.", "The shares of the highest filled and the lowest empty state are means over any states that are degenerate with them. Those within 0.3 eV can differ, since a flatter band nearby can outweigh that state.", "The rest of the states lies in shells that aren't named, such as most elements' outer s, or in no orbital, as between the atoms. Most metals' empty p shells aren't projected on, so their neighbours' counts and shares take in part of that weight.", "The empty d shell of Ba is projected on for the shares, and not for the counts.", "The d shell of Ba is wide enough to take in part of the neighbours' states, so its weight in the filled states can be too high.", "These states are calculated without spin–orbit coupling, which would split Ba 5p.", "The remaining notes are on the crystal's structure and ground state.", "In our tests on oxides of divalent Mn or Ni, the gap in r²SCAN with a U was mostly too narrow, by up to 1.8 eV.", "r²SCAN+U can choose the wrong magnetic order, or give one to a crystal that really has none."], "values": {"filled_shells": {"Ba 5p": {"electrons_per_atom": 5.9, "centre_eV": -11.58, "lower_mark_eV": -11.9, "upper_mark_eV": -10.4}, "Mn 3d": {"electrons_per_atom": 5.2, "centre_eV": -2.26, "lower_mark_eV": -4.7, "upper_mark_eV": -0.2}, "Mo 4d": {"electrons_per_atom": 3.3, "centre_eV": -5.1, "lower_mark_eV": -6.1, "upper_mark_eV": -3.9}, "O 2p": {"electrons_per_atom": 5.1, "centre_eV": -3.12, "lower_mark_eV": -5.5, "upper_mark_eV": -1.4}}, "shares_within_0.3_eV_of_the_valence_band_top_percent": {"Mn 3d": 53, "O 2p": 39, "Mo 4d": 3, "the rest": 5}, "shares_within_0.3_eV_of_the_conduction_band_bottom_percent": {"Mo 4d": 60, "O 2p": 23, "Ba 5d": 8, "Mn 3d": 5, "the rest": 5}, "shares_of_the_highest_filled_state_percent": {"Mn 3d": 54, "O 2p": 40, "Mo 4d": 1, "the rest": 5}, "shares_of_the_lowest_empty_state_percent": {"Mo 4d": 62, "O 2p": 16, "Ba 5d": 11, "Mn 3d": 6, "the rest": 4}}, "structure": {"cell": {"a": 8.202}, "sites": [["Ba", "8c", 0.25, 0.25, 0.25], ["Mn", "4a", 0, 0, 0], ["Mo", "4b", 0.5, 0.5, 0.5], ["O", "24e", 0.2653, 0, 0]], "relaxed_in": "r²SCAN+U (U = 1.7 eV on Mn and 2.7 eV on Mo)", "starting_structure": "a measured one from the Crystallography Open Database"}, "ground_state": {"method": "r²SCAN+U", "program": "our DFT code", "energy_above_hull_meV_per_atom": 0, "magnetic_order": "antiferromagnetic"}, "notes_on_the_results": {"notes": ["The highest energy at which Ba 5p holds most of the states is −11.31 eV, and the next band begins 4.75 eV above that."]}, "run_times": {"this_property": ["Our DFT code, r²SCAN+U single point with density of states, 2 runs (20 atoms, 5×5×5 k-mesh, 11×11×11 k-mesh for the density of states, spin-polarised): 50 to 52 s each on 16 vCPUs (AMD EPYC).", "Of these, the runs added for the analysis of the shells used 14 vCPU-minutes.", "Of these, the runs added for the analysis of the band edges used 13 vCPU-minutes."]}}